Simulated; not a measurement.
{"formula": "Na3PuO4(O2)", "space_group": "P2_1/c", "property": "magnetic ground state among collinear orders", "method": {"name": "r²SCAN", "program": "dft", "known_error": "On compounds of Ce, Yb and the actinides in our tests, it told rightly whether a magnet has a net moment or is an antiferromagnet in 29 of 41, and gave moments to 30 of 43 that have no magnetic order."}, "notes": ["The moments are spins alone, and a site's is that within a sphere whose radius is about 0.4 of its atom's shortest bond.", "A label such as O2 counts that element's sites, in the structure's order.", "The values with spin–orbit coupling rest on a further run, with no atom moved and the spins started along c. All the others leave it out. A small change in an actinide's spin doesn't show that the coupling matters little.", "A partly filled 5f shell has several states in r²SCAN, and a calculation can end in one that is up to 0.1 eV per atom above the lowest, with another gap and another ranking of the magnetic orders.", "The moments on plutonium are the spins alone, without the orbital moment, which opposes the spin and is usually as large or larger. The real moments on plutonium, and their order, may be quite different, or they may vanish.", "r²SCAN puts the filled 5f levels of plutonium too high and the empty ones too low, so the real gap may be much wider than r²SCAN's, as it was by 1.5 to 2 eV in our tests of three dioxides.", "With spin–orbit coupling a gap in r²SCAN is usually too narrow, so it needn't be nearer the real one than the gap without."], "caution": "Some of these results are doubtful; see the notes after them.", "values": {"magnetic_order": "antiferromagnetic", "kind_of_order_is_decided_in_this_method": true, "net_moment_μB_per_formula_unit": 0.0, "site_moments_μB": {"Pu": [1.01, -1.01], "O2": [0.05, -0.05], "O3": [0.04, -0.04]}, "with_spin_orbit": {"sizes_of_spin_moments_μB": {"Pu": 0.93}}, "without_it_on_the_same_k_points": {"sizes_of_spin_moments_μB": {"Pu": 1.01}}, "list_of_orders": [{"order": "the ground state's order (spins opposed in all of the Pu–Pu pairs at 5.30 Å, half at 5.82 Å and all at 6.06 Å)", "energy_meV_per_magnetic_atom": -1.4}, {"order": "spins opposed in all of the Pu–Pu pairs at 5.30 Å, half at 5.82 Å and none at 6.06 Å", "energy_meV_per_magnetic_atom": -1.2}, {"order": "spins opposed in none of the Pu–Pu pairs at 5.30 Å, half at 5.82 Å and all at 6.06 Å", "energy_meV_per_magnetic_atom": -0.3}, {"order": "spins opposed in none of the Pu–Pu pairs at 5.30 Å, half at 5.82 Å and none at 6.06 Å", "energy_meV_per_magnetic_atom": 0.0}, {"order": "parallel spins", "energy_meV_per_magnetic_atom": 0}]}, "structure": {"cell": {"a": 5.305, "b": 6.056, "c": 9.929, "beta": 122.09}, "sites": [["Na", "2a", 0, 0, 0], ["Na", "4e", 0.2468, 0.051, 0.7669], ["Pu", "2d", 0.5, 0, 0.5], ["O", "4e", 0.102, 0.5924, 0.0196], ["O", "4e", 0.2367, 0.0478, 0.2765], ["O", "4e", 0.4555, 0.2032, 0.0326]], "relaxed_in": "r²SCAN", "starting_structure": "a calculated one from the Alexandria database"}, "ground_state": {"method": "r²SCAN", "program": "dft", "energy_above_hull_meV_per_atom": 62}, "notes_on_the_results": {"notes": ["By their coarse meshes of k-points, the list's energies can be several meV off.", "Spins are opposed in all of the Pu–Pu pairs at 5.30 Å and in half at 5.82 Å. The spins form alternating (1 1 −1) layers, 4.0 Å apart.", "This is the lowest state found from nine collinear starts. The list's distances and energies, per Pu, are from rougher runs with fewer k-points, on the structure relaxed from parallel spins. With the full k-points, and relaxed only where that promised a gain, this state lies 1.4 meV per Pu below parallel spins. Relaxing this order promised next to no gain, so its structure is the one to which the parallel start relaxed. The list leaves out further states, from 0.0 up.", "The ground state's band edges weren't searched for again with spin–orbit coupling, so its gap with that may be too wide."]}}